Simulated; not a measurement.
{"formula": "La4GaGe2", "space_group": "I-42d", "property": "plasma frequency and Fermi velocity", "method": {"name": "r²SCAN", "program": "The DFT code and BoltzTraP2 26.3.1", "known_error": "In our tests on 28 metals, its plasma frequencies missed the measured ones by 13% in the median and were mostly too high, most of all in the magnets Fe and FeSn, at 1.7 and 2.6 times the measured."}, "notes": ["BoltzTraP2 interpolated the bands from 138 irreducible k-points. The sums over the Fermi surface are at 300 K, without spin–orbit coupling. The plasma frequency is Drude's, unscreened. All electrons are taken to have one mean free path λ, which isn't calculated. Correlations that make electrons heavier are left out."], "structure": {"cell": {"a": 9.379, "c": 9.41}, "sites": [["La", "16e", 0.0698, 0.18, 0.3087], ["Ga", "4a", 0, 0, 0], ["Ge", "8d", 0.374, 0.25, 0.125]], "relaxed_in": "r²SCAN", "starting_structure": "a calculated one from the Alexandria database"}, "values": {"plasma_frequency_eV": 1.67, "rms_fermi_velocity_1e5_m_per_s": 1.75, "resistivity_times_mean_free_path_1e-16_ohm_m2": 34.5, "lowest_plasma_frequency_eV": 1.62, "highest_plasma_frequency_eV": 1.7, "resistivity_times_mean_free_path_along_best_axis_1e-16_ohm_m2": 32.9, "resistivity_times_mean_free_path_along_worst_axis_1e-16_ohm_m2": 38.3}, "ground_state": {"method": "r²SCAN", "program": "dft", "energy_above_hull_meV_per_atom": 54, "magnetic_order": "none"}, "notes_on_the_results": {"notes": ["The plasma frequency is 1.70 eV in the ab plane and 1.62 along c, with a root mean square of 1.67. On their own k-mesh, these sums have 1.03 states per eV and atom at the Fermi level.", "The resistivity times λ is 32.9 × 10⁻¹⁶ Ω m² in the ab plane and 38.3 along c, with a harmonic mean of 34.5."]}, "run_times": {"this_property": ["r²SCAN single point with band energies, 5 runs (14 atoms, 5×5×5 k-mesh): from 18 s (bands at 27 k-points) to 72 s (bands at 320 k-points) on 16 vCPUs (AMD EPYC), summing to 3.7 min.", "BoltzTraP2, band interpolation and Boltzmann transport, 3 runs (14 atoms, 8 bands): from 2 s (27 irreducible k-points) to 3 s (138 irreducible k-points) on 4 vCPUs (Intel Xeon), summing to 7 s.", "Together these used 60 vCPU-minutes."]}}